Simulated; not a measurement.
{"formula": "Dy3Ga5O12", "space_group": "Ia-3d", "property": "the electronic and static permittivities, Born charges and optical vibrations at Γ", "method": {"name": "the dielectric response, starting from the crystal as relaxed in revPBE", "program": "our DFT code", "run_in": "revPBE", "as_run": ["Our DFT code calculated the response to a field and the vibrations at Γ by perturbation theory in revPBE, for the relaxed crystal."], "by_quantity": ["birefringence: revPBE, of the electrons alone, at long wavelengths; in size", "refractive index: revPBE, of the electrons alone, at long wavelengths"], "in_general": "Perturbation theory gives the electronic permittivity and, except in most magnets, the Born charges. Where it can't take the ground state's functional, another stands in. Harmonic vibrations give the ions' part. Against measurements, r²SCAN's electronic permittivity was typically 5% off (HSE06's 2%), at worst 31% high or 66% low, and the top frequency 3%. Across 120 crystals, r²SCAN's static permittivity was typically 4% off below 20, and 21% above. Our DFT code gives the electrons' response and force constants. A repeat uses VASP. Our own scripts take slopes where runs give only forces or Berry phases, impose symmetry and sum rules, find the modes, and apply Gonze and Lee's formulas.", "caveats": ["Our PAW files hold the 4f electrons of Dy in the core, as those of a trivalent ion, so its 4f moments and levels are left out unless a method treats that shell by name."]}, "notes": ["Our DFT code calculated the response to a field and the vibrations at Γ by perturbation theory in revPBE, for the relaxed crystal."], "structure": {"cell": {"a": 12.495}, "sites": [["Dy", "24c", 0.125, 0, 0.25], ["Ga", "16a", 0, 0, 0], ["Ga", "24d", 0.375, 0, 0.25], ["O", "96h", 0.0267, 0.0552, 0.6506]], "relaxed_in": "revPBE", "starting_structure": "a measured one from the Crystallography Open Database"}, "values": {"electronic_permittivity": 4.18, "static_permittivity": 15.3, "refractive_index": 2.046, "birefringence": 0, "lowest_optical_vibration_at_Γ_in_cm⁻¹": 73, "highest_vibration_at_Γ_without_the_longitudinal_shift_in_cm⁻¹": 690, "highest_vibration_at_Γ_with_the_longitudinal_shift_in_cm⁻¹": 690}, "notes_on_the_results": {"notes": ["Electronic permittivity ε∞, with the ions held: 4.18. Well below the gap and above the vibrations, the mean gives a refractive index of 2.046.", "Born charges in e, as means over directions: Dy +3.84, Ga1 +3.38, Ga2 +2.79 (principal values +2.59, +2.59 and +3.19), O −2.22 (principal values −2.59, −2.09 and −1.99).", "Static permittivity, with the ions free and the cell held: 15.3. Of the 11.1 that the ions add to the mean, 4.02 comes from the vibration at 282 cm⁻¹ (kinetic energy 65% O and 25% Ga), 1.75 from that at 94 cm⁻¹ (47% Ga, 40% Dy and 13% O) and 1.32 from that at 345 cm⁻¹ (69% O and 30% Ga). The lowest vibration that adds 0.1 or more is at 73 cm⁻¹ (83% Dy and 12% Ga), and adds 0.16. The polar vibrations' mean frequency, weighted by what each adds and taken over inverse squares, is 176 cm⁻¹.", "Optical vibrations at Γ, without the longitudinal shift, run from 73 to 690 cm⁻¹, and number 237. The lowest one's kinetic energy is 83% Dy and 12% Ga, and the highest one's 89% O and 10% Ga. With the field that a long polar wave brings, the polar vibrations reach 658 cm⁻¹ at most, so the highest frequency is still the 690 of one that isn't polar."]}, "run_times": {"this_calculation": ["Our DFT code, revPBE DFPT Γ-point phonons, permittivity and Born charges with their ground state (80 atoms, 3×3×3 k-mesh, 4×4×4 k-mesh for the field's response in a reduced basis): 21 min on 32 vCPUs (AMD EPYC)."]}}